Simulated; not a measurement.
{"formula": "NiNb3S6", "space_group": "P6_322", "property": "vacancy", "of": {"defect": "Nb vacancy", "site": ["Nb", "2a", 0, 0, 0], "ends_as": "Ni on Nb's site, 4.5 Å from a vacancy of Ni", "charge": 0}, "method": {"name": "r²SCAN supercell, relaxed in a fixed cell", "program": "dft", "known_error": "In 25 pure metals the vacancy's energy was 0.3 eV from the measured one on average and up to 1.1 eV off; no alloy or metallic compound was checked, and of magnetic compounds only two oxides, whose O vacancies were 0.3 and 0.9 eV too high."}, "notes": ["It is in an antiferromagnetic supercell of 80 atoms that repeats every 11.6 Å.", "In the compound the chemical potential of Nb is at most its element's, and wherever it is lower, the vacancy costs less by as much.", "An element's sites are numbered in the order in which the structure lists them.", "The remaining notes are on the crystal's structure and ground state.", "Without a U, r²SCAN can turn an insulating sulfide or selenide with moments into a metal, as r²SCAN did GaV₄S₈ in our tests, though most such metals had no gap in HSE06 either.", "r²SCAN can give a metal moments that are too large, or that the real one lacks, and can choose the wrong order."], "values": {"formation_energy_with_its_atom_put_in_its_element_eV": 4.38, "the_same_with_no_atom_moved_eV": 5.36, "element_as": "bcc Nb (space group Im-3m)", "change_of_net_moment_muB": 1.7}, "structure": {"cell": {"a": 5.801, "c": 11.974}, "sites": [["Ni", "2c", "1/3", "2/3", 0.25], ["Nb", "2a", 0, 0, 0], ["Nb", "4f", "1/3", "2/3", 0.5032], ["S", "12i", -0.0022, 0.3321, 0.6301]], "relaxed_in": "r²SCAN", "starting_structure": "a measured one from the Crystallography Open Database"}, "ground_state": {"method": "r²SCAN", "program": "dft", "energy_above_hull_meV_per_atom": 0, "magnetic_order": "antiferromagnetic"}, "notes_on_the_results": {"notes": ["Of the sites that DFT relaxed, the cheapest is Nb1.", "Relaxing moves the nearest atoms: 6 S by between 0.08 Å inwards and 0.03 Å outwards. One Ni atom moves into the empty site and leaves its own, so the defect is an antisite, 4.5 Å from a vacancy of Ni. The distances that shorten by 0.4 Å or more, to under 3.6 Å, are 1 Ni–S from 4.95 to 2.24 Å, 1 Ni–S from 5.31 to 2.26 Å, 1 Ni–S from 6.85 to 2.27 Å, 1 Nb–Ni from 4.47 to 2.85 Å, 1 Nb–Ni from 6.54 to 2.88 Å, 1 Nb–Ni from 7.32 to 3.45 Å and 4 more, which may include new bonds.", "A learned potential (PET-OMat) gave DFT its first guesses, and found no other low minimum by pushing the atoms around this vacancy. The potential also relaxed nearby atoms of other elements into the empty site. Only its lowest result was a further starting structure for DFT, with one Ni moved in from 4.5 Å away. That led to the lowest form, in which that Ni ends 0.7 Å from the site. No run began with a new bond between the anions around the site that the Ni left, which might lower the form with the moved Ni. A form with the site still empty could persist behind a barrier, which wasn't calculated. Such a starting structure might lower another site too. Such a search can miss a still lower form. Also relaxed: Nb1 from its first guess, 0.56 eV higher (its largest move is S's 0.10 Å); Nb2, 0.95 eV higher (its largest move is Ni's 0.13 Å). Part of that comparison is only on the relaxation's coarser k-points."]}, "run_times": {"this_property": ["The learned potential PET-OMat, relaxations of a supercell with a vacancy (79 atoms, 2 defect positions): 73 s on 16 vCPUs (AMD EPYC).", "r²SCAN relaxation in a fixed cell, 2 runs (79 atoms, 3×3×3 k-mesh, spin-polarised): 3.6 min (5 steps) and 5.2 min (6 steps) on 16 vCPUs (AMD EPYC).", "r²SCAN single point, 5 runs (spin-polarised): from 64 s (40 atoms, 54 k-points) to 13 min (79 atoms, 5×5×5 k-mesh) on 16 vCPUs (AMD EPYC), summing to 27 min.", "r²SCAN relaxation in a fixed cell, 2 runs (3×3×3 k-mesh, spin-polarised): 7.2 min (79 atoms, 6 steps) and 14 min (80 atoms, 4 steps) on 16 vCPUs (Intel Xeon).", "r²SCAN single point, 2 runs (79 atoms, 3×3×3 k-mesh, spin-polarised): 5.2 to 7.9 min each on 16 vCPUs (Intel Xeon).", "r²SCAN single point (79 atoms, 5×5×5 k-mesh, spin-polarised): 17 min on 32 vCPUs (Intel Xeon).", "Together these used 28 vCPU-hours.", "Its runs, timed or not, include those on the perfect crystal, but not any shared ones behind its element's energy.", "Besides those, the learned potential PET-OMat, relaxations with an atom of another element moved into the empty site: 7 min on 16 vCPUs (Intel Xeon), for 64 vacancies at once."]}}